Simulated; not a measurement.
{"formula": "Li4AgAl", "space_group": "Immm", "property": "orbital make-up of the electronic states", "method": {"name": "r²SCAN, with Löwdin's projections of the states", "program": "our DFT code", "known_error": "In our tests on 61 crystals, our DFT code and VASP agreed within 0.05 eV on a centre and 1 point on a share nine times in ten, but another choice of orbitals often changes a share by 10 to 60% of itself, and typically moves a centre by 0.1 eV, or by 0.3 for an early metal's d and 0.7 for a metal's p."}, "notes": ["Our DFT code projects the states on free atoms' orbitals, made orthogonal by Löwdin's method, and our own script averages over energy, so counts and shares are approximate.", "A shell's centre is the mean energy of the middle 80% of its filled states, over all its element's atoms, and its marks are the means around their 10% and 90% points. Its count includes its share of the bonds, so a formally empty shell has one too.", "Energies are from the Fermi level, and states are counted down to −12 eV, or −17 for Al 3p. A shell may have gaps between its marks, so its centre is a mean and needn't be a level. Weight in a distant band can pull a mark far out, and the centre too.", "Densities of states are of both spins, and are converged to about 5%, except beside narrow peaks and in dips. Those at the Fermi level are averaged over about 0.1 eV, so beside a steep edge they take in its tail."], "caution": "Some of these results are doubtful; see the notes after them.", "structure": {"cell": {"a": 4.566, "b": 5.306, "c": 7.914}, "sites": [["Li", "8l", 0, 0.2488, 0.3318], ["Ag", "2a", 0, 0, 0], ["Al", "2d", 0.5, 0, 0.5]], "relaxed_in": "r²SCAN", "starting_structure": "a calculated one from the Open Quantum Materials Database"}, "values": {"filled_shells": {"Ag 4d": {"electrons_per_atom": 9.8, "centre_eV": -5.05, "lower_mark_eV": -5.4, "upper_mark_eV": -4.8}, "Al 3p": {"electrons_per_atom": 3.2, "centre_eV": -1.54, "lower_mark_eV": -4.0, "upper_mark_eV": -0.3}}, "states_at_the_fermi_level_per_eV_per_atom": 0.28, "mean_states_per_eV_per_atom_in_ranges_from_the_fermi_level": {"−1.5 to 0 eV": 0.34, "−0.3 to 0 eV": 0.32, "0 to 0.3 eV": 0.3, "0 to 1.5 eV": 0.27}, "shares_at_the_fermi_level_percent": {"Al 3p": 41, "Ag 4d": 2, "the rest": 57}, "states_at_the_fermi_level_per_eV_per_atom_of_its_element": {"Ag 4d": 0.036, "Al 3p": 0.69}}, "ground_state": {"method": "r²SCAN", "program": "our DFT code", "energy_above_hull_meV_per_atom": 0, "magnetic_order": "none"}, "notes_on_the_results": {"notes": ["Within 1.5 eV of the Fermi level the density of states, per eV and atom and averaged over about 0.1 eV, is highest (0.43) at −0.80 eV. It stays above half of that from −2.33 to +1.03 eV, which reaches beyond those 1.5 eV. Within 1.5 eV of the Fermi level it is lowest (0.19) at the upper end of that range.", "The rest of the states lies in shells that aren't named, such as most elements' outer s, or in no orbital, as between the atoms. At the Fermi level it is so large that the named shells are a poor description. Most metals' empty p shells aren't projected on, so their neighbours' counts and shares take in part of that weight."]}, "run_times": {"this_property": ["Our DFT code, r²SCAN single point with density of states (6 atoms, 10×10×10 k-mesh, 19×19×19 k-mesh for the density of states): 15 s on 16 vCPUs (Intel Xeon)."]}}